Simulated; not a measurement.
{"formula": "MgZr2Se4", "space_group": "P2/m", "property": "plasma frequency and Fermi velocity", "method": {"name": "r²SCAN", "program": "The DFT code and BoltzTraP2 26.3.1", "known_error": "In our tests on 28 metals, its plasma frequencies missed the measured ones by 13% in the median and were mostly too high, most of all in the magnets Fe and FeSn, at 1.7 and 2.6 times the measured."}, "notes": ["BoltzTraP2 interpolated the bands from 338 irreducible k-points. The sums over the Fermi surface are at 300 K, without spin–orbit coupling. The plasma frequency is Drude's, unscreened. All electrons are taken to have one mean free path λ, which isn't calculated. Correlations that make electrons heavier are left out."], "values": {"plasma_frequency_eV": 3.36, "rms_fermi_velocity_1e5_m_per_s": 5.0, "resistivity_times_mean_free_path_1e-16_ohm_m2": 23.3, "lowest_plasma_frequency_eV": 1.26, "highest_plasma_frequency_eV": 4.48, "resistivity_times_mean_free_path_along_best_axis_1e-16_ohm_m2": 13.9, "resistivity_times_mean_free_path_along_worst_axis_1e-16_ohm_m2": 134}, "structure": {"cell": {"a": 6.455, "b": 3.773, "c": 6.585, "beta": 90.92}, "sites": [["Mg", "1a", 0, 0, 0], ["Zr", "1c", 0, 0, 0.5], ["Zr", "1h", 0.5, 0.5, 0.5], ["Se", "2m", 0.3336, 0, 0.2519], ["Se", "2n", 0.172, 0.5, 0.7581]], "relaxed_in": "r²SCAN", "starting_structure": "a calculated one from the Alexandria database"}, "ground_state": {"method": "r²SCAN", "program": "dft", "energy_above_hull_meV_per_atom": 54, "magnetic_order": "none"}, "notes_on_the_results": {"notes": ["The plasma frequency is 4.48 eV along a, 3.50 along b and 1.26 along c, with a root mean square of 3.36. On their own k-mesh, these sums have 0.40 states per eV and atom at the Fermi level.", "The resistivity times λ is 13.9 × 10⁻¹⁶ Ω m² along a, 20.2 along b and 134 along c, with a harmonic mean of 23.3."]}, "run_times": {"this_property": ["r²SCAN single point with band energies, 3 runs (7 atoms, 252 k-points): from 7 s (bands at 130 k-points) to 12 s (bands at 320 k-points) on 16 vCPUs (AMD EPYC), summing to 28 s.", "BoltzTraP2, band interpolation and Boltzmann transport, 2 runs (7 atoms, 4 bands): 3 s (130 irreducible k-points) and 3 s (338 irreducible k-points) on 4 vCPUs (AMD EPYC).", "Together these used 7.9 vCPU-minutes."]}}